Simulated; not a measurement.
{"material": "Fm-3m Ag(100) on C2/m Ni₃Sn₄(001)", "family": "joints between two conductors", "design": {"substrate": "Ni3Sn4", "film": "Ag", "fit": 1}, "method": "One abrupt interface between two stoichiometric slabs in vacuum, at 0 K, with the film strained to the substrate. Indices are on the axes of each space group's standard setting. Each crystal was relaxed beforehand in r²SCAN+rVV10 in VASP. The learned potential PET-MAD ranked its faces and endings, and with D3 chose the arrangement, and but for magnetic metals and some other magnets set the film's thinning and inner displacements and each slab's far face, which DFT holds as they are. r²SCAN+rVV10 in our DFT code (PAW, 480 eV, dipole correction) relaxed up to 6 Å on each side of the interface, and the same atoms of each slab alone, for up to three pairs of endings. The values are those of the pair with the highest work of separation less the cost of its two cuts, which is the potential's less what the bare slabs gain in DFT.", "check_against_measurements": {"summary": "The works were compared with published values for 30 pairs. The 6 pairs of solid elements, whose values rest on estimated surface energies, were 0.27 J/m² off (root mean square), but the 24 of a metal on a carbide, nitride or boride, mostly measured as liquid drops and then raised by 28% (the median by which the solid metals' calculated surface energies exceed their liquids' measured surface tensions), were 1.3 J/m² too high on average, and their differences hardly beat predicting none (1.15 against 1.26 J/m²). The work functions of 41 faces, nearly all of elements, were 0.31 eV off, and 0.11 eV too low on average. Works between other compounds, and the distance, are unchecked. About a fifth of the library was added after this comparison: most of its magnets, ordered alloys and semimetals, every crystal of over 24 atoms, and those with Pr, Nd or a noble gas.", "properties": {"work of separation": {"bar": "missed, with an error in a change of 1.18 J/m², against a bar of 0.45 and 1.44 for predicting no change", "least_change_taken_as_resolved": "1.45 J/m²"}, "contact potential": {"bar": "missed, with an error in a change of 0.41 eV, against a bar of 0.30 and 0.82 for predicting no change", "least_change_taken_as_resolved": "0.45 eV"}}}, "warnings": ["Nothing tests how far the two crystals would react in time, or whether this interface could be grown. Other faces, endings or oxygen contents can give very different values."], "substrate": {"formula": "Ni3Sn4", "space_group": "C2/m", "lattice_lengths_A": [12.135, 4.041, 5.201], "face": "(001)", "cells_in_the_ending": 1, "outer_planes_before_relaxing": "NiSn, Sn at 0.7 Å, Ni at 1.7 Å, Sn at 2.6 Å", "on_the_relaxed_bare_face": "each element's outermost atom lies at a depth of 0.0 Å for Sn and 0.1 Å for Ni", "bare_work_function_eV": 4.41}, "film": {"formula": "Ag", "space_group": "Fm-3m", "lattice_lengths_A": [4.083, 4.083, 4.083], "face": "(100)", "cells_in_the_ending": 1, "outer_planes_before_relaxing": "Ag, Ag at 2.0 Å", "note": "The lattice lengths are the unstrained crystal's, and the bare levels the strained film's.", "bare_work_function_eV": 4.34}, "fit": "3 cells of Ag(100) on 1 of Ni₃Sn₄(001), with [001] along [010], in 24.5 Å² and 39 atoms; the film is strained by −0.9% and −1.0% in the plane and +1.3% along its normal", "values": {"work_of_separation_J_per_m2": 2.12, "shortest_distance_across_A": 2.77, "contact_potential_eV": -0.08}, "standard_errors": {}, "definitions": {"work_of_separation_J_per_m2": "The energy to part the interface into two relaxed slabs, with the film still strained.", "shortest_distance_across_A": "The shortest distance between an atom of the substrate and one of the film.", "contact_potential_eV": "The film's work function less the substrate's, on the bare faces that join."}, "search": ["the learned potential PET-MAD, with D3's dispersion, relaxed 32 placings, and has a work of separation of 2.26 J/m² for this one", "Ni₃Sn₄ ends, before relaxing and in one cell of its face, in NiSn, Sn at 0.7 Å, Ni at 1.7 Å, Sn at 2.6 Å"], "other_endings": [], "bonding": "shortest distance across 2.77 Å (Ag–Ni, the film's atom first); contacts within 1.17 times their covalent radii and 0.7 Å of both atoms' shortest: Ag–Ni 16.3 per nm² at 2.77–2.88 Å, Ag–Sn 28.6 per nm² at 2.82–3.13 Å", "structure": {"cell_A": [[4.041, 0.0, 0.0], [-2.02, 6.068, 0.0], [0.0, 0.0, 38.4]], "symbols": "Ni Sn Sn Ni Sn Sn Ni Ni Sn Sn Ni Sn Sn Ni Ni Sn Sn Ni Sn Sn Ni Ag Ag Ag Ag Ag Ag Ag Ag Ag Ag Ag Ag Ag Ag Ag Ag Ag Ag", "substrate_atoms": 21, "positions_from_the_learned_potential_A": [[-0.0, 0.56, 6.59], [2.02, 2.15, 6.5], [-0.0, 5.04, 6.96], [-0.0, 2.74, 8.01], [0.0, 0.36, 9.04], [2.02, 3.19, 9.56], [0.0, 4.87, 9.73], [2.02, 5.28, 11.36], [2.02, 0.92, 11.48], [0.0, 3.71, 12.11], [0.0, 1.36, 13.05], [2.02, 5.09, 13.99], [2.02, 1.81, 14.62], [0.0, 3.52, 14.74], [2.02, 3.91, 16.38], [0.0, 5.59, 16.48], [-0.0, 2.36, 17.1], [2.02, 6.06, 18.03], [2.02, 3.77, 19.1], [2.02, 0.46, 19.52], [0.0, 2.16, 19.63], [2.03, 4.29, 31.9], [0.01, 4.29, 29.86], [2.03, 4.29, 27.78], [0.01, 4.29, 25.73], [2.03, 4.3, 23.66], [0.01, 4.26, 21.46], [0.01, 2.26, 31.9], [2.03, 2.26, 29.86], [0.01, 2.26, 27.78], [2.03, 2.26, 25.71], [0.01, 2.28, 23.66], [2.03, 2.3, 21.65], [2.03, 0.24, 31.9], [0.01, 0.24, 29.86], [2.03, 0.24, 27.78], [0.01, 0.25, 25.71], [2.03, 0.21, 23.65], [0.01, 0.22, 21.61]], "relaxed_positions_A": [[-0.0, 0.56, 6.59], [2.02, 2.15, 6.5], [-0.0, 5.04, 6.96], [-0.0, 2.74, 8.01], [0.0, 0.36, 9.04], [2.02, 3.19, 9.56], [0.0, 4.87, 9.73], [2.02, 5.28, 11.36], [2.02, 0.92, 11.48], [0.0, 3.71, 12.11], [0.0, 1.36, 13.05], [2.02, 5.09, 13.99], [2.02, 1.81, 14.62], [0.0, 3.52, 14.74], [2.02, 3.93, 16.39], [-0.0, 5.61, 16.48], [-0.0, 2.37, 17.11], [2.02, 6.06, 18.02], [2.02, 3.77, 19.11], [2.02, 0.44, 19.53], [-0.0, 2.15, 19.63], [2.02, 4.28, 31.9], [0.0, 4.28, 29.87], [2.03, 4.28, 27.79], [0.01, 4.28, 25.73], [2.03, 4.29, 23.66], [0.01, 4.24, 21.45], [0.0, 2.26, 31.9], [2.02, 2.26, 29.87], [0.01, 2.26, 27.79], [2.03, 2.25, 25.7], [0.01, 2.27, 23.67], [2.03, 2.29, 21.66], [2.02, 0.24, 31.9], [0.0, 0.23, 29.87], [2.03, 0.24, 27.79], [0.01, 0.24, 25.72], [2.03, 0.2, 23.65], [0.01, 0.22, 21.61]], "largest_force_eV_per_A": 0.019}, "run_times": ["structure search with the learned potential PET-MAD and D3 (39 atoms): 58 s on 16 vCPUs (AMD EPYC).", "r²SCAN+rVV10 relaxation of a slab in our DFT code, 3 runs (18 to 39 atoms): 14 to 55 s each on 16 vCPUs (AMD EPYC).", "r²SCAN+rVV10 single point of a slab in our DFT code, 3 runs (18 to 39 atoms): 13 to 148 s each on 16 vCPUs (AMD EPYC)."]}